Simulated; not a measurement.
{"material": "Fm-3m NiSi₂(111) on I4/mmm In(101)", "family": "joints between two conductors", "design": {"substrate": "In", "film": "NiSi2", "fit": 1}, "method": "One abrupt interface between two stoichiometric slabs in vacuum, at 0 K, with the film strained to the substrate. Indices are on the axes of each space group's standard setting. Each crystal was relaxed beforehand in r²SCAN+rVV10 in VASP. The learned potential PET-MAD ranked its faces and endings, and with D3 chose the arrangement, and but for magnetic metals and some other magnets set the film's thinning and inner displacements and each slab's far face, which DFT holds as they are. r²SCAN+rVV10 in our DFT code (PAW, 480 eV, dipole correction) relaxed up to 6 Å on each side of the interface, and the same atoms of each slab alone, for up to three pairs of endings. The values are those of the pair with the highest work of separation less the cost of its two cuts, which is the potential's less what the bare slabs gain in DFT.", "check_against_measurements": {"summary": "The works were compared with published values for 30 pairs. The 6 pairs of solid elements, whose values rest on estimated surface energies, were 0.27 J/m² off (root mean square), but the 24 of a metal on a carbide, nitride or boride, mostly measured as liquid drops and then raised by 28% (the median by which the solid metals' calculated surface energies exceed their liquids' measured surface tensions), were 1.3 J/m² too high on average, and their differences hardly beat predicting none (1.15 against 1.26 J/m²). The work functions of 41 faces, nearly all of elements, were 0.31 eV off, and 0.11 eV too low on average. Works between other compounds, and the distance, are unchecked. About a fifth of the library was added after this comparison: most of its magnets, ordered alloys and semimetals, every crystal of over 24 atoms, and those with Pr, Nd or a noble gas.", "properties": {"work of separation": {"bar": "missed, with an error in a change of 1.18 J/m², against a bar of 0.45 and 1.44 for predicting no change", "least_change_taken_as_resolved": "1.45 J/m²"}, "contact potential": {"bar": "missed, with an error in a change of 0.41 eV, against a bar of 0.30 and 0.82 for predicting no change", "least_change_taken_as_resolved": "0.45 eV"}}}, "warnings": ["Nothing tests how far the two crystals would react in time, or whether this interface could be grown. Other faces, endings or oxygen contents can give very different values."], "caution": "Some of these results are doubtful; see the notes after them.", "substrate": {"formula": "In", "space_group": "I4/mmm", "face": "(101)", "cells_in_the_ending": 1, "outer_planes_before_relaxing": "In, In at 2.7 Å", "bare_work_function_eV": 3.99}, "film": {"formula": "NiSi2", "space_group": "Fm-3m", "face": "(111)", "cells_in_the_ending": 1, "outer_planes_before_relaxing": "Si, Ni at 0.8 Å, Si at 1.6 Å", "on_the_relaxed_bare_face": "each element's outermost atom lies at a depth of 0.0 Å for Si and 0.7 Å for Ni", "note": "The lattice lengths are the unstrained crystal's, and the bare levels the strained film's.", "bare_work_function_eV": 4.7}, "fit": "3 cells of NiSi₂(111) on 4 of In(101), with [11-2] along [010], in 38.1 Å² and 56 atoms; the film is strained by +1.1% and +0.5% in the plane and −0.4% along its normal", "values": {"work_of_separation_J_per_m2": 1.42, "shortest_distance_across_A": 2.7, "contact_potential_eV": 0.71}, "standard_errors": {}, "definitions": {"work_of_separation_J_per_m2": "The energy to part the interface into two relaxed slabs, with the film still strained.", "shortest_distance_across_A": "The shortest distance between an atom of the substrate and one of the film.", "contact_potential_eV": "The film's work function less the substrate's, on the bare faces that join."}, "search": ["the learned potential PET-MAD, with D3's dispersion, relaxed 32 placings, and has a work of separation of 1.46 J/m² for this one", "NiSi₂ ends, before relaxing and in one cell of its face, in Si, Ni at 0.8 Å, Si at 1.6 Å"], "other_endings": [], "bonding": "shortest distance across 2.70 Å (Si–In, the film's atom first); contacts within 1.17 times their covalent radii and 0.7 Å of both atoms' shortest: Si–In 18.4 per nm² at 2.70–2.92 Å, Ni–In 7.9 per nm² at 2.98–3.01 Å", "structure": {"cell_A": [[6.614, 0.0, 0.0], [3.307, 5.764, 0.0], [0.0, 0.0, 38.4]], "symbols": "In In In In In In In In In In In In In In In In In In In In Si Ni Si Si Ni Si Si Ni Si Si Ni Si Si Ni Si Si Ni Si Si Ni Si Si Ni Si Si Ni Si Si Ni Si Si Ni Si Si Ni Si", "substrate_atoms": 20, "positions_from_the_learned_potential_A": [[1.65, 1.05, 7.33], [3.31, 0.06, 10.04], [3.31, 1.97, 12.67], [1.75, 0.95, 15.39], [9.82, 5.59, 18.28], [3.31, 3.93, 7.33], [4.96, 2.95, 10.04], [4.96, 4.85, 12.67], [3.28, 3.81, 15.19], [7.6, 3.08, 18.31], [4.96, 1.05, 7.33], [6.61, 0.06, 10.04], [6.61, 1.97, 12.67], [5.16, 0.91, 15.45], [3.16, 0.58, 18.29], [6.61, 3.93, 7.33], [8.27, 2.95, 10.04], [8.27, 4.85, 12.67], [6.72, 3.92, 15.38], [4.68, 3.08, 17.69], [2.42, 3.11, 31.07], [3.52, 5.03, 30.32], [7.92, 5.02, 29.61], [3.52, 5.02, 28.03], [7.93, 5.02, 27.25], [2.41, 3.1, 26.51], [7.93, 5.02, 24.94], [2.41, 3.1, 24.2], [3.51, 5.02, 23.45], [2.42, 3.1, 21.86], [3.5, 5.03, 21.17], [7.91, 5.02, 20.37], [5.73, 1.18, 31.07], [6.82, 3.1, 30.32], [4.62, 3.1, 29.61], [6.83, 3.1, 28.03], [4.62, 3.1, 27.25], [5.72, 1.18, 26.51], [4.62, 3.1, 24.95], [5.72, 1.18, 24.2], [6.82, 3.1, 23.45], [5.71, 1.19, 21.85], [6.83, 3.1, 21.17], [4.61, 3.1, 20.39], [5.73, 5.03, 31.07], [3.52, 1.18, 30.32], [1.31, 1.18, 29.61], [3.52, 1.18, 28.03], [1.31, 1.18, 27.25], [5.72, 5.02, 26.51], [1.31, 1.17, 24.94], [5.72, 5.01, 24.2], [3.51, 1.17, 23.45], [5.71, 5.01, 21.86], [3.5, 1.16, 21.16], [1.3, 1.18, 20.4]], "relaxed_positions_A": [[1.65, 1.05, 7.33], [3.31, 0.06, 10.04], [3.31, 1.97, 12.67], [1.76, 0.96, 15.4], [9.79, 5.6, 18.28], [3.31, 3.93, 7.33], [4.96, 2.95, 10.04], [4.96, 4.85, 12.67], [3.26, 3.84, 15.21], [7.58, 3.07, 18.33], [4.96, 1.05, 7.33], [6.61, 0.06, 10.04], [6.61, 1.97, 12.67], [5.15, 0.91, 15.44], [3.11, 0.52, 18.28], [6.61, 3.93, 7.33], [8.27, 2.95, 10.04], [8.27, 4.85, 12.67], [6.69, 3.92, 15.38], [4.62, 3.03, 17.72], [2.43, 3.11, 31.13], [3.53, 5.03, 30.38], [7.93, 5.03, 29.68], [3.53, 5.02, 28.1], [7.94, 5.02, 27.31], [2.42, 3.1, 26.58], [7.93, 5.02, 25.0], [2.42, 3.1, 24.25], [3.51, 5.03, 23.48], [2.43, 3.1, 21.89], [3.5, 5.03, 21.2], [7.91, 5.02, 20.43], [5.74, 1.19, 31.13], [6.83, 3.11, 30.38], [4.62, 3.11, 29.68], [6.84, 3.1, 28.1], [4.63, 3.1, 27.31], [5.73, 1.18, 26.58], [4.63, 3.1, 25.0], [5.72, 1.18, 24.25], [6.82, 3.1, 23.48], [5.72, 1.19, 21.89], [6.83, 3.1, 21.21], [4.62, 3.1, 20.42], [5.74, 5.03, 31.13], [3.53, 1.19, 30.38], [1.32, 1.19, 29.68], [3.53, 1.18, 28.1], [1.32, 1.18, 27.31], [5.73, 5.02, 26.58], [1.32, 1.18, 25.0], [5.72, 5.02, 24.25], [3.51, 1.18, 23.48], [5.72, 5.01, 21.89], [3.51, 1.17, 21.2], [1.3, 1.18, 20.45]], "largest_force_eV_per_A": 0.021}, "notes_on_the_results": {"warnings": ["The calculated cell of In differs in shape from its measured one by over 5%, so the fit and the strains may not be the real crystal's."]}, "run_times": ["structure search with the learned potential PET-MAD and D3 (56 atoms): 97 s on 16 vCPUs (AMD EPYC).", "r²SCAN+rVV10 relaxation of a slab in our DFT code, 3 runs (20 to 56 atoms): 33 to 445 s each on 16 vCPUs (AMD EPYC, Intel Xeon).", "r²SCAN+rVV10 single point of a slab in our DFT code, 3 runs (20 to 56 atoms): 17 to 130 s each on 16 vCPUs (AMD EPYC)."]}